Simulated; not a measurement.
{"formula": "La4NiBi2", "space_group": "I4/mmm", "property": "plasma frequency and Fermi velocity", "method": {"name": "r²SCAN+rVV10", "program": "The DFT code and BoltzTraP2 26.3.1", "known_error": "In our tests on 28 metals, its plasma frequencies missed the measured ones by 13% in the median and were mostly too high, most of all in the magnets Fe and FeSn, at 1.7 and 2.6 times the measured."}, "notes": ["BoltzTraP2 interpolated the bands from 625 irreducible k-points. The sums over the Fermi surface are at 300 K, without spin–orbit coupling. The plasma frequency is Drude's, unscreened. All electrons are taken to have one mean free path λ, which isn't calculated. Correlations that make electrons heavier are left out."], "structure": {"cell": {"a": 5.061, "c": 17.795}, "sites": [["La", "4c", 0, 0.5, 0], ["La", "4e", 0, 0, 0.1723], ["Ni", "2a", 0, 0, 0], ["Bi", "4e", 0, 0, 0.3602]], "relaxed_in": "r²SCAN+rVV10", "starting_structure": "a calculated one from the Alexandria database"}, "values": {"plasma_frequency_eV": 2.15, "rms_fermi_velocity_1e5_m_per_s": 2.6, "resistivity_times_mean_free_path_1e-16_ohm_m2": 30.3, "lowest_plasma_frequency_eV": 2.01, "highest_plasma_frequency_eV": 2.22, "resistivity_times_mean_free_path_along_best_axis_1e-16_ohm_m2": 29.1, "resistivity_times_mean_free_path_along_worst_axis_1e-16_ohm_m2": 33.2}, "ground_state": {"method": "r²SCAN+rVV10", "program": "dft", "energy_above_hull_meV_per_atom": 68, "magnetic_order": "none"}, "notes_on_the_results": {"notes": ["The plasma frequency is 2.22 eV in the ab plane and 2.01 along c, with a root mean square of 2.15. On their own k-mesh, these sums have 0.85 states per eV and atom at the Fermi level.", "The resistivity times λ is 29.1 × 10⁻¹⁶ Ω m² in the ab plane and 33.2 along c, with a harmonic mean of 30.3."]}, "run_times": {"this_property": ["r²SCAN+rVV10 single point with band energies (7 atoms, 243 k-points, bands at 46 k-points): 18 s on 4 vCPUs (AMD EPYC).", "r²SCAN+rVV10 single point with band energies, 6 runs (7 atoms, 243 k-points): from 10 s (bands at 244 k-points) to 19 s (bands at 320 k-points) on 16 vCPUs (AMD EPYC), summing to 89 s.", "BoltzTraP2, band interpolation and Boltzmann transport, 4 runs (7 atoms, 5 bands): from 3 s (46 irreducible k-points) to 5 s (625 irreducible k-points) on 4 vCPUs (AMD EPYC), summing to 15 s.", "Together these used 26 vCPU-minutes."]}}